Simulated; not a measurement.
{"formula": "YVO4", "space_group": "I4_1/amd", "property": "point defect", "of": {"defect": "V vacancy"}, "method": {"name": "r²SCAN supercell at one k-point, searched from several starting structures in PBEsol, corrected for its size, and set against HSE06's band edges, with the energies of the states that are stable or nearly so from a larger supercell of 96 atoms", "program": "VASP 6.6.1, with our DFT code for the band edges and the permittivity, and pydefect 0.10.1 for the correction", "known_error": "This sort of defect wasn't checked systematically, but donors' levels deeper than 0.1 eV were 0.4 eV from measured ones on average, and anion vacancies' 0.6 eV; formation energies were 0.5 eV off for Schottky and Frenkel pairs, nearly all in halides, and a like calculation of neutral oxygen vacancies was 0.8 eV off; those tests had no larger supercell."}, "notes": ["Charges from +3 to −5 were calculated, in a supercell of 48 atoms whose images lie 9.5 Å apart. There, at one mean-value k-point, away from Γ, VASP relaxed 64 defect structures with PBEsol, and then, with r²SCAN, the best at each charge that the defect held. A relaxation stops, often at its first step in the second functional, once it is predicted to gain under 4 meV more in the first or 8 meV in the second, and that gain is counted. One that runs out of steps may have up to 50 meV left. The size correction (after Kumagai and Oba) uses a static permittivity of 9.3 to 14.9 by axis.", "O₂ is taken as no richer than at 1000 K and 1 bar, and all else is at 0 K.", "The remaining notes are on the crystal's structure and ground state.", "In our tests on thirteen oxides of pentavalent V, the gap in r²SCAN was from 13% narrower than the measured one to 30% wider, and more often wider."], "caution": "Some of these results are doubtful; see the notes after them.", "values": {"host_band_gap_eV": 4.49, "stable_charges": [3, 2, 1, -1, -3, -5], "further_charges_may_be_stable": true, "transition_levels": [{"charges": "+3/+2", "above_valence_band_eV": 0.08, "below_conduction_band_eV": 4.41}, {"charges": "+2/+1", "above_valence_band_eV": 1.76, "below_conduction_band_eV": 2.73}, {"charges": "+1/-1", "above_valence_band_eV": 2.94, "below_conduction_band_eV": 1.55}, {"charges": "-1/-3", "above_valence_band_eV": 3.77, "below_conduction_band_eV": 0.72}, {"charges": "-3/-5", "above_valence_band_eV": 4.04, "below_conduction_band_eV": 0.45}], "formation_energy_with_fermi_level_at_valence_band_top_eV": {"+3": 1.48, "+2": 1.56, "+1": 3.32, "0": 6.3, "-1": 9.2, "-2": 13.1, "-3": 16.75, "-4": 20.95, "-5": 24.84}, "formation_energy_with_fermi_level_in_mid_gap_eV": 5.57, "growth_for_these_energies": {"favours_the_defect": "most", "chemical_potentials_from_elements_at_0_K_eV": {"V": -7.33}, "in_equilibrium_with": ["O₂ gas at 1000 K and 1 bar", "solid Y₂O₃ from the Materials Project"]}, "opposite_growth": {"chemical_potentials_from_elements_at_0_K_eV": {"V": -1.74}, "in_equilibrium_with": ["solid V₂O₃ from the Materials Project", "solid YVO₃"], "adds_to_formation_energy_eV": 5.59}, "unpaired_electrons": {"+3": 0, "+2": 1, "+1": 0, "-1": 0, "-3": 0, "-5": 0}, "capture_of_a_carrier": {"charge_before": 2, "captures": "electron", "zero_phonon_line_eV": 2.73, "relaxation_energy_eV": 1.39, "mean_phonon_energy_meV": null, "huang_rhys_factor": null, "classical_barrier_to_nonradiative_capture_eV": null, "emission_peak_if_radiative_eV": 1.35, "emission_width_at_300_K_eV": 0.78}}, "structure": {"origin_choice": 2, "cell": {"a": 7.129, "c": 6.284}, "sites": [["Y", "4a", 0, 0.75, 0.125], ["V", "4b", 0, 0.25, 0.375], ["O", "16h", 0, 0.066, 0.2014]], "relaxed_in": "r²SCAN", "starting_structure": "a measured one from the Crystallography Open Database"}, "ground_state": {"method": "r²SCAN", "program": "our DFT code", "energy_above_hull_meV_per_atom": 0, "magnetic_order": "none"}, "notes_on_the_results": {"notes": ["Aligned by the mean electrostatic potential, HSE06's valence-band top lies 0.69 eV below r²SCAN's, and its conduction-band bottom 0.50 eV above r²SCAN's, whose gap is 3.30 eV with the supercell's settings. Unless it is said below, a deep level stays put while those edges move, so its depth changes by that edge's shift.", "With r²SCAN, VASP also relaxed the states that are stable or nearly so in a larger supercell, of 96 atoms whose images lie 11.9 Å apart, and corrected them likewise. That changed their energies by +0.20 eV at +3, +0.11 eV at +2, 0.00 eV at +1, −0.02 eV at 0, +0.09 eV at −1, +0.10 eV at −2, +0.91 eV at −3, +0.61 eV at −4 and +1.20 eV at −5. The results include those changes, while the structures, the relaxation that follows a capture and any other state's energy are the first cell's. Counting from the valence-band top, the first cell alone gave (+3/+2) at 0.18 eV; (+2/+1) at 1.87 eV; (+1/−1) at 2.89 eV; (−1/−3) at 3.36 eV; (−3/−5) at 3.90 eV. A still larger cell might move (+2/+1), (−1/−3) and (−3/−5) by up to as much again, either way.", "The level (+1/−1) takes more than one electron at once, but there the charge 0 lies 0.04 eV higher, so near that a negative U isn't shown. The level (−1/−3) takes more than one electron at once (negative U), and there the charge −2 lies 0.12 eV higher. The level (−3/−5) takes more than one electron at once (negative U), and there the charge −4 lies 0.16 eV higher.", "At a charge of −5, its 4 nearest O (at first 1.71 Å away) move about 0.3 Å outwards. At a charge of −3, its 4 nearest O (at first 1.71 Å away) move by up to 0.2 Å outwards and 0.2 Å inwards, and two O have formed a bond of 1.49 Å. At a charge of −1, one O atom nearby moves 1.9 Å, into the empty site, and then has 2 O at 1.44 to 1.49 Å. At a charge of +1, one O atom nearby moves 1.7 Å, into the empty site, and then has 2 O at 1.45 Å, while one other O atom moves 1.5 Å, and 4 atoms have between them formed 3 O–O bonds of 1.45 Å. At a charge of +2, with one unpaired electron and 97% of the atoms' spin on four O, one O atom nearby moves 1.9 Å, into the empty site, and then has 1 O at 1.30 Å, while one other O atom moves 1.7 Å, and 4 atoms have between them formed 2 O–O bonds of 1.30 Å.", "At a charge of +2 the defect can capture an electron from the conduction-band bottom, which frees 2.73 eV. The atoms then rearrange, by 10.1 amu^½ Å in mass-weighted distance, and give 1.39 eV to phonons, so the emission peaks at 1.35 eV. Of that relaxation, 0.30 eV is the correction for the cell's size, mostly for the ions' polarisation beyond it. The motion and its forces are only those within the cell. An atom moves by 1.5 Å or more, so that distance is too long if a like site lies nearer. By the forces that set off that motion, the phonons' mean energy is 68 meV, and so the Huang–Rhys factor is 20. That makes the band 0.72 eV wide at half its height in the cold, and 0.78 eV at 300 K. The two states' parabolas cross 0.33 eV up, which is the classical barrier to capture without light. Any error in HSE06's gap passes into these energies. One pair of parabolas doesn't describe so long a move, so the phonons' energy, the Huang–Rhys factor and the barrier can't be trusted. The electron is taken from its band's edge, though by this method it first traps itself in this crystal, by 0.39 eV, which would lower the zero-phonon line by as much. In our tests in GaN, this method's emission peaks were 0.15 to 0.9 eV too low.", "At a charge of −3 or above, the vacancy's holes can bond the anions around it in many ways. So further starting structures brought those anions together, or moved one towards the empty site. The most promising new structures, if any, were also relaxed in r²SCAN, and count where it finds them clearly lower. A still lower one isn't ruled out. That near the valence-band top, and at so high a charge, (+3/+2) may not lie in the gap at all, given the error of the correction for the cell's size. At a charge of −5 the correction for the cell's size is 4.2 eV. It takes the charge as a point, and hasn't been tested here at so high a charge, so what rests on that state is less sure than usual.", "The size correction reaches 4.2 eV in the first supercell, so the energy at a charge of −4 and −5 is less sure. The level (+3/+2) lies inside r²SCAN's own valence band, and would leave the gap if it moved with that edge to HSE06's. The level (−3/−5) lies inside r²SCAN's own conduction band, and would leave the gap if it moved with that edge to HSE06's. By this method, the last electron at a charge of −5 is bound hardly more deeply, if at all, than one that traps itself in the perfect crystal, which gains 0.39 eV with its self-interaction avoided. So it may belong or pass to the host, and that charge may not be stable. Its structure at a charge of +3 isn't described here, and may differ by bonds that are broken or made. At a charge of −3 the larger supercell changed the energy by far more than is usual, so the two cells may have relaxed to different structures, and the energies and levels there are less sure. Only the nearest neighbours are listed, so longer bonds may be left out. In such a compound of V, HSE06's gap may be too wide as well as too narrow, and the levels' depths err with it. The edges' error also passes into the formation energies of charged states, and of those with a shallow or localised carrier.", "The remaining notes are on the crystal's structure and ground state.", "Only estimates put some other structures of this formula higher, so one may still be lower. They rest on stored DFT results in our DFT code's r²SCAN and our DFT code's r²SCAN+rVV10, shifted by a fit to the scale of our DFT code's r²SCAN. Only the shift depends on structures that a learned potential relaxed."]}, "run_times": {"this_property": ["Our DFT code, r²SCAN single point (12 atoms, 4×4×4 k-mesh): 3 s on 4 vCPUs (Intel Xeon 6975P-C).", "Our DFT code, HSE06 single point with band energies (12 atoms, 32 k-points, bands at 1 k-point): 10 s on 16 vCPUs (AMD EPYC 9R45).", "Our DFT code, r²SCAN single point with band energies (12 atoms, 5×5×5 k-mesh, bands at 4 k-points): 7 s on 4 vCPUs (Intel Xeon 6975P-C).", "Our DFT code, r²SCAN DFPT Γ-point phonons, permittivity and Born charges with their ground state (12 atoms, 4×4×4 k-mesh, further k-points of its own for the field's response): 44 s on 4 vCPUs (Intel Xeon).", "pydefect, finite-size charge corrections, 84 runs: 1 to 4 s each on 4 vCPUs, summing to 3.3 min.", "Its runs, timed or not, include those on the perfect crystal, and any on an element, but not those behind its hull of competing phases."]}}